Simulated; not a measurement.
{"formula": "Ni3Ge0.5Ga0.5", "space_group": "Pm-3m", "property": "random alloy", "of": {"alloy": "Ni3Ge1-xGax", "x": 0.5}, "method": {"name": "r²SCAN on a special quasirandom cell of 64 atoms, at 0 K and without the entropy of mixing", "program": "The DFT code, and icet 4.0 for the arrangement", "known_error": "We have no test on such alloys, and in our tests on eight alloys of two metals, the mixing energy missed the measured or fitted one by 17 meV per atom on average, and by 48 in Cu–Au."}, "notes": ["In our tests on metals, r²SCAN made strong magnets' moments 14% too large on average, and gave moments to many that have no magnetic order, which can also shift a mixing energy.", "The distances are means over each shared site's 12 nearest atoms.", "The formation energy is relative to ferromagnetic fcc Ni, α-Ga and diamond Ge."], "structure": {"cell": {"a": 3.536}, "sites": [["Ni", "3c", 0, 0.5, 0.5], [{"Ge": 0.5, "Ga": 0.5}, "1a", 0, 0, 0]], "relaxed_in": "r²SCAN", "starting_structure": "one between the relaxed Ni3Ge and Ni3Ga, both begun in the structure of Ni3Ge, which is a calculated one from the Materials Project"}, "values": {"mixing_energy_meV_per_atom": -1.2, "interaction_parameter_eV_per_shared_site": -0.019, "formation_energy_eV_per_atom": -0.262, "net_spin_moment_μB_per_atom": 0.16, "mean_sizes_of_spin_moments_in_atomic_spheres_μB": {"Ni": 0.26}, "density_g_per_cm3": 9.28, "volume_Å3_per_atom": 11.06, "volume_above_vegards_law_percent": 0.0, "mean_nearest_neighbour_distances_Å": {"Ni–Ge": 2.5, "Ni–Ga": 2.5}}, "ground_state": {"method": "r²SCAN", "program": "dft", "energy_above_hull_meV_per_atom": 0}, "notes_on_the_results": {"notes": ["The mixing energy takes the end members on the cell's own k-points, and would be −1.3 meV per atom with them on their usual meshes. In our tests on small cells of metals, the k-points left errors of up to 4 meV per atom in the mixing energy.", "The cell's spins were started in the ferromagnetic order that was found for Ni3Ga. No other start was tried, so a lower state may exist, and a real alloy's spins may be disordered. The mixing energy is taken from each end member's own lowest state, which for Ni3Ge has no moments.", "The structure is the supercell's average, in Ni3Ge's symmetry, and the atoms lie up to 0.02 Å from its sites. A learned potential took the relaxation's first steps, and DFT finished it.", "Another structure of this formula, one from the Materials Project in space group P4/mmm, lies 1 meV per atom below the crystal, which counts as a tie, and has nearly the same volume."]}, "run_times": {"this_property": ["r²SCAN single point, 12 runs: from 3 s (4 atoms, 256 k-points, spin-polarised) to 24 s (8 atoms, 432 k-points, spin-polarised, light settings) on 4 vCPUs, summing to 96 s.", "r²SCAN relaxation (4 atoms, 864 k-points, spin-polarised, 5 steps): 27 s on 4 vCPUs (AMD EPYC 7571).", "r²SCAN relaxation (4 atoms, 4,394 k-points, spin-polarised, 4 steps): 8 s on 16 vCPUs (AMD EPYC).", "r²SCAN single point with band energies (4 atoms, 11×11×11 k-mesh, bands at 176 k-points): 5 s on 4 vCPUs (AMD EPYC).", "The learned potential PET-OMat, first guess at the structure, which DFT may not use (4 atoms): 10 s on 4 vCPUs (AMD EPYC).", "r²SCAN single point, 11 runs: from 6 s (4 atoms, 686 k-points, light settings) to 31 s (8 atoms, 432 k-points, spin-polarised, light settings) on 4 vCPUs (Intel Xeon), summing to 2.7 min.", "r²SCAN single point, 2 runs (spin-polarised): 14 s (16 atoms, 256 k-points, light settings) and 18 min (64 atoms, 5×5×5 k-mesh) on 16 vCPUs (Intel Xeon).", "r²SCAN relaxation, 2 runs (4 atoms): 12 s (864 k-points, spin-polarised, 5 steps) and 19 s (4,394 k-points, 6 steps) on 4 vCPUs (Intel Xeon).", "r²SCAN relaxation, 2 runs (spin-polarised, 4 steps): 17 s (4 atoms, 4,394 k-points) and 13 min (64 atoms, 60 k-points) on 16 vCPUs (Intel Xeon).", "r²SCAN single point with band energies (4 atoms, 4,394 k-points, bands at 176 k-points, spin-polarised): 21 s on 4 vCPUs (Intel Xeon).", "The learned potential PET-OMat, relaxations of the shaken end members, with the choice of their supercell (64 atoms): 21 s on 4 vCPUs (AMD EPYC).", "icet and the learned potential PET-OMat, search for a special quasirandom structure, and its relaxation to start DFT from (64 atoms): 15 s on 4 vCPUs (AMD EPYC).", "Together these used 8.8 vCPU-hours.", "Its runs, timed or not, include those on its pure end members."]}}